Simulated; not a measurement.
{"formula": "KHSeO3", "space_group": "P-1", "property": "phonon spectrum", "method": {"name": "harmonic phonons by finite displacements in r²SCAN", "program": "The DFT code for the forces and phonopy 4.13 for the interpolation, with our own scripts for the force constants and sums", "known_error": "In our tests of r²SCAN on insulators without moments, the highest optical frequency at Γ, without any longitudinal shift, was typically 1.3% from the measured one (91 crystals) and the entropy at 298 K 1.2% (62), with nine in ten within about 6 and 4%, but one soft polar mode was 30% too low."}, "notes": ["The force constants are from frozen waves at 8 distinct wavevectors, on a superlattice that is at least 10 Å across.", "The LO–TO splitting is from Born charges and ε∞ found by perturbation theory with r²SCAN.", "The optical frequencies at Γ are without the shift of the longitudinal modes.", "The sums over the modes are given whether or not the crystal survives to each temperature, and leave out anharmonicity and thermal expansion.", "An instability between the calculated wavevectors could be missed, as could a weak one to a uniform strain.", "The Debye temperature is that of a Debye spectrum with the same mean frequency, and can lie far from the usual one, which rests on the sound waves.", "The dispersion's lines are in the reciprocal axes of the conventional cell, and run from Γ up to the wave that doubles the primitive cell. A point with * is interpolated, which is least sure for the lowest branches, and can make a real mode imaginary. At ζ = 0 the longitudinal modes have their shift for that direction.", "Wavevectors q are in the reciprocal axes of the conventional cell.", "The remaining notes are on the crystal's structure and ground state.", "The gap in r²SCAN is typically 20 to 30% too narrow, by our tests."], "values": {"has_imaginary_modes": false, "highest_frequency_cm-1": 3191, "optical_frequencies_at_gamma_cm-1": [85, 92, 102, 105, 114, 114, 121, 129, 138, 143, 146, 152, 156, 191, 216, 311, 317, 351, 363, 391, 409, 590, 607, 741, 770, 772, 830, 845, 848, 1208, 1209, 3073, 3119], "highest_longitudinal_frequency_at_gamma_cm-1": 3191, "frequencies_at_zone_boundary_cm-1": {"q = (1/2, 0, 1/2)": [49, 69, 69, 82, 85, 92, 107, 110, 116, 120, 126, 127, 142, 146, 148, 161, 191, 238, 309, 326, 352, 369, 408, 411, 592, 605, 775, 776, 790, 840, 849, 861, 1193, 1221, 3075, 3137], "q = (0, 1/2, 1/2)": [50, 54, 79, 86, 99, 99, 104, 108, 112, 119, 132, 136, 143, 155, 156, 157, 209, 228, 309, 318, 353, 364, 404, 407, 598, 608, 741, 768, 780, 830, 839, 877, 1206, 1213, 3072, 3135], "q = (0, 0, 1/2)": [50, 54, 61, 70, 76, 100, 101, 107, 112, 125, 129, 135, 144, 145, 161, 162, 192, 254, 309, 316, 354, 368, 410, 416, 608, 612, 740, 764, 781, 829, 845, 855, 1211, 1213, 3072, 3180], "q = (1/2, 1/2, 1/2)": [53, 62, 68, 83, 90, 92, 103, 114, 118, 124, 131, 134, 141, 144, 144, 164, 186, 218, 309, 328, 354, 373, 403, 405, 599, 608, 774, 776, 788, 836, 843, 864, 1196, 1217, 3075, 3118], "q = (0, 1/2, 0)": [55, 60, 68, 78, 87, 100, 109, 111, 115, 126, 133, 136, 143, 146, 158, 160, 206, 236, 313, 314, 357, 369, 392, 411, 602, 620, 743, 770, 780, 829, 853, 868, 1204, 1211, 3072, 3129], "q = (1/2, 0, 0)": [64, 65, 68, 86, 87, 102, 106, 108, 119, 119, 126, 132, 142, 142, 150, 152, 186, 223, 316, 324, 351, 368, 396, 411, 597, 600, 773, 788, 788, 845, 848, 851, 1196, 1218, 3074, 3113], "q = (1/2, 1/2, 0)": [64, 68, 77, 81, 81, 90, 106, 106, 113, 120, 133, 136, 139, 145, 152, 156, 187, 231, 308, 324, 358, 374, 396, 409, 595, 610, 774, 781, 783, 838, 847, 865, 1194, 1218, 3073, 3118]}, "dispersion_cm-1": {"(ζ, 0, 0)": {"ζ = 0": [0, 0, 0, 85, 92, 102, 109, 115, 121, 123, 132, 138, 146, 150, 156, 158, 191, 225, 315, 317, 351, 365, 398, 409, 602, 607, 745, 770, 830, 836, 845, 851, 1209, 1209, 3073, 3119], "ζ = 1/4*": [37, 40, 57, 82, 96, 100, 104, 114, 120, 123, 129, 131, 140, 148, 150, 159, 188, 224, 315, 322, 351, 367, 397, 410, 599, 604, 755, 778, 809, 845, 846, 851, 1201, 1215, 3073, 3116], "ζ = 1/2": [64, 65, 68, 86, 87, 102, 106, 108, 119, 119, 126, 132, 142, 142, 150, 152, 186, 223, 316, 324, 351, 368, 396, 411, 597, 600, 773, 788, 788, 845, 848, 851, 1196, 1218, 3074, 3113]}, "(0, ζ, 0)": {"ζ = 0": [0, 0, 0, 85, 92, 102, 106, 115, 115, 121, 136, 138, 145, 146, 156, 166, 191, 250, 314, 317, 351, 372, 392, 409, 607, 623, 742, 770, 780, 830, 845, 870, 1209, 1213, 3073, 3127], "ζ = 1/4*": [31, 36, 60, 82, 91, 94, 106, 112, 115, 125, 136, 138, 144, 148, 157, 161, 198, 244, 312, 317, 353, 371, 392, 410, 604, 622, 742, 770, 780, 829, 848, 870, 1208, 1211, 3072, 3128], "ζ = 1/2": [55, 60, 68, 78, 87, 100, 109, 111, 115, 126, 133, 136, 143, 146, 158, 160, 206, 236, 313, 314, 357, 369, 392, 411, 602, 620, 743, 770, 780, 829, 853, 868, 1204, 1211, 3072, 3129]}, "(0, 0, ζ)": {"ζ = 0": [0, 0, 0, 85, 92, 102, 105, 115, 119, 121, 130, 138, 144, 146, 156, 157, 191, 269, 311, 317, 351, 368, 409, 422, 607, 610, 742, 770, 772, 830, 845, 850, 1209, 1213, 3073, 3184], "ζ = 1/4*": [30, 30, 45, 79, 85, 97, 104, 113, 116, 126, 133, 136, 143, 146, 154, 162, 190, 262, 310, 317, 353, 368, 409, 419, 607, 611, 741, 766, 778, 830, 845, 853, 1211, 1212, 3072, 3182], "ζ = 1/2": [50, 54, 61, 70, 76, 100, 101, 107, 112, 125, 129, 135, 144, 145, 161, 162, 192, 254, 309, 316, 354, 368, 410, 416, 608, 612, 740, 764, 781, 829, 845, 855, 1211, 1213, 3072, 3180]}}, "density_of_states": {"bin_width_cm-1": 200, "percent_of_modes": [47, 16, 6, 12, 9, 1, 4, 0, 0, 0, 0, 0, 0, 0, 0, 6]}, "mean_frequency_cm-1": 529, "mean_frequency_by_element_cm-1": {"K": 119, "H": 1618, "Se": 239, "O": 399}, "debye_temperature_of_the_mean_frequency_K": 1015, "widest_gap_cm-1": 1850, "branch_groups": [{"branches": 16, "range_cm-1": [0, 179], "kinetic_energy_percent": {"O": 37, "K": 37, "Se": 26}}, {"branches": 1, "range_cm-1": [185, 209], "kinetic_energy_percent": {"O": 87}}, {"branches": 1, "range_cm-1": [216, 272], "kinetic_energy_percent": {"O": 84}}, {"branches": 2, "range_cm-1": [307, 328], "kinetic_energy_percent": {"O": 90}}, {"branches": 2, "range_cm-1": [350, 375], "kinetic_energy_percent": {"O": 90}}, {"branches": 2, "range_cm-1": [391, 436], "kinetic_energy_percent": {"O": 77, "Se": 19}}, {"branches": 2, "range_cm-1": [590, 640], "kinetic_energy_percent": {"O": 79, "Se": 18}}, {"branches": 6, "range_cm-1": [740, 885], "kinetic_energy_percent": {"O": 57, "H": 32, "Se": 11}}, {"branches": 2, "range_cm-1": [1193, 1221], "kinetic_energy_percent": {"H": 94}}, {"branches": 1, "range_cm-1": [3071, 3075], "kinetic_energy_percent": {"H": 94}}, {"branches": 1, "range_cm-1": [3113, 3191], "kinetic_energy_percent": {"H": 94}}], "zero_point_energy_meV_per_atom": 98.4, "vibrational_free_energy_meV_per_atom": {"50 K": 98, "100 K": 95, "200 K": 82, "298 K": 61, "600 K": -36, "1000 K": -215}, "vibrational_entropy_J_per_K_mol_atoms": {"50 K": 2.9, "100 K": 8.3, "200 K": 17.1, "298 K": 23.5, "600 K": 37.2, "1000 K": 48.5}, "isochoric_heat_capacity_J_per_K_mol_atoms": {"50 K": 5.5, "100 K": 10.3, "200 K": 14.9, "298 K": 17.5, "600 K": 21.3, "1000 K": 22.9}, "isochoric_specific_heat_at_298_K_J_per_g_K": 0.629, "mean_on_site_force_constant_N_per_m": {"K": 36, "H": 218, "Se": 579, "O": 267}, "rms_displacement_along_one_axis_at_298_K_Å": {"K": 0.143, "H": 0.177, "Se": 0.123, "O": 0.148}, "rms_displacement_along_one_axis_at_0_K_Å": {"K": 0.064, "H": 0.131, "Se": 0.046, "O": 0.071}, "rms_displacement_by_axis_at_298_K_Å": {"K": {"a": 0.145, "b": 0.141, "c": 0.141}, "H": {"a": 0.195, "b": 0.169, "c": 0.169}, "Se": {"a": 0.131, "b": 0.115, "c": 0.117}, "O": {"a": 0.155, "b": 0.137, "c": 0.151}}}, "structure": {"cell": {"a": 5.001, "b": 5.723, "c": 6.697, "alpha": 109.57, "beta": 107.19, "gamma": 91.27}, "sites": [["K", "2i", 0.1401, 0.3606, 0.2755], ["H", "2i", 0.2391, 0.8992, 0.4524], ["Se", "2i", 0.4439, 0.1764, 0.8251], ["O", "2i", 0.2226, 0.8471, 0.1795], ["O", "2i", 0.2625, 0.8876, 0.602], ["O", "2i", 0.3449, 0.3955, 0.7177]], "relaxed_in": "r²SCAN", "starting_structure": "a calculated one from the Materials Project"}, "ground_state": {"method": "r²SCAN", "program": "dft", "energy_above_hull_meV_per_atom": 0, "magnetic_order": "none"}, "notes_on_the_results": {"notes": ["The zone's boundary is listed only where a wave doubles the cell. The softest mode there has 59% of its kinetic energy on Se, 31% on O and 10% on K. O moves furthest."]}, "run_times": {"this_property": ["r²SCAN single point, 163 runs: from 11 s (12 atoms, 64 k-points) to 30 s (24 atoms, 32 k-points) on 4 vCPUs (AMD EPYC), summing to 59 min.", "r²SCAN DFPT permittivity and Born charges with their ground state (12 atoms, 60 k-points, further k-points of its own for the field's response): 13 s on 16 vCPUs (AMD EPYC).", "phonopy, phonon spectrum and thermal properties from given force constants (12 atoms): 5 s on 4 vCPUs (AMD EPYC).", "phonopy, phonon density of states from given force constants (12 atoms): 3 s on 4 vCPUs (AMD EPYC).", "phonopy, phonon dispersion from given force constants (12 atoms): 1 s on 4 vCPUs (AMD EPYC).", "Together these used 4.0 vCPU-hours."]}}